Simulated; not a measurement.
{"formula": "K2Na2ThSe4", "space_group": "C2/m", "property": "spin–orbit splittings at the band edges", "method": {"name": "r²SCAN with spin–orbit coupling", "program": "dft", "known_error": "In our tests on 11 semiconductors with no atom heavier than tellurium, r²SCAN's split-off energies were typically 5% under the measured ones (in Carrier and Wei, arXiv:cond-mat/0403409), while its gaps are usually too narrow, and its spin splittings have had only one test against measurement (Sakano et al., arXiv:1205.3005)."}, "notes": ["The bands, and so the gap, were made self-consistent with spin–orbit coupling, with no atom moved.", "The crystal has an inversion, which with time reversal keeps every level twofold, so no band's spins are split.", "Coordinates of k are in the reciprocal axes of the conventional cell.", "The remaining notes are on the crystal's structure and ground state.", "The gap in r²SCAN+rVV10 is typically 20 to 30% too narrow, by our tests."], "structure": {"cell": {"a": 15.258, "b": 4.451, "c": 11.037, "beta": 127.64}, "sites": [["K", "4i", 0.175, 0, 0.7909], ["Na", "4i", 0.3494, 0, 0.6205], ["Th", "2a", 0, 0, 0], ["Se", "4i", 0.2173, 0, 0.2929], ["Se", "4i", 0.4302, 0, 0.103]], "relaxed_in": "r²SCAN+rVV10", "starting_structure": "a calculated one from the Alexandria database"}, "values": {"r²SCAN_gap_without_the_coupling_eV": 2.65, "r²SCAN_gap_with_the_coupling_eV": 2.6, "valence_top_at": "Γ", "conduction_bottom_at": "zone-boundary point k = (1, 0, 0)", "valence_spin_splitting_meV": 0, "valence_spin_splitting_coefficient_α_eV_Å": 0, "conduction_spin_splitting_meV": 0, "conduction_spin_splitting_coefficient_α_eV_Å": 0}, "ground_state": {"method": "r²SCAN+rVV10", "program": "dft", "energy_above_hull_meV_per_atom": 56, "magnetic_order": "none"}, "notes_on_the_results": {"notes": ["Without the coupling, neither edge is a threefold level that lies clear of the other bands, so no split-off energy is given."]}, "run_times": {"this_property": ["r²SCAN single point, 2 runs (9 atoms): 10 s (30 k-points) and 21 s (135 k-points) on 4 vCPUs (Intel Xeon).", "r²SCAN single point with band energies (9 atoms, 30 k-points, bands at 87 k-points): 11 s on 16 vCPUs (Intel Xeon).", "r²SCAN single point with band energies, 2 runs (9 atoms, 30 k-points): 11 s (bands at 11 k-points) and 16 s (bands at 26 k-points) on 4 vCPUs (Intel Xeon).", "r²SCAN+SOC single point with band energies (9 atoms, 30 k-points, with a search for the band edges over many further k-points): 10 s on 16 vCPUs (AMD EPYC).", "Together these used 9.5 vCPU-minutes."]}}